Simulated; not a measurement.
{"formula": "BaGa4Se7", "space_group": "Pc", "property": "relaxed structure and ground state", "method": {"name": "optB86b-vdW", "program": "VASP 6.6.1", "in_general": "The crystal is relaxed with density functional theory in VASP, a plane-wave PAW code, using optB86b-vdW, a nonlocal van der Waals functional, with spin. DFT starts from a learned potential's guess (PET-MAD or PET-OMat) where that lies near the starting structure, and from the starting structure too where the guess goes far. A few collinear magnetic orders are tried wherever a moment survives, and the relaxation keeps the starting symmetry unless such an order lowers it. All this is at 0 K, for perfectly ordered crystals, without zero-point energy, spin–orbit coupling or a Hubbard U. VASP gives the energies, forces and stresses, and our own optimiser moves the atoms and the cell, with the stress corrected for the finite cutoff."}, "values": {"volume_Å3_per_atom": 26.47, "density_g_per_cm3": 5.07, "formation_energy_eV_per_atom": -0.871, "band_gap_eV": 1.5, "least_direct_gap_eV": 1.5, "magnetic_order": "none"}, "structure": {"cell": {"a": 7.68, "b": 6.554, "c": 14.747, "beta": 121.16}, "sites": [["Ba", "2a", 0, 0.1543, 0], ["Ga", "2a", 0.0742, 0.3411, 0.322], ["Ga", "2a", 0.3286, 0.1364, 0.8226], ["Ga", "2a", 0.5587, 0.3316, 0.3066], ["Ga", "2a", 0.5702, 0.4913, 0.0485], ["Se", "2a", 0.2407, 0.3931, 0.5091], ["Se", "2a", 0.2343, 0.4839, 0.7368], ["Se", "2a", 0.4613, 0.0079, 0.219], ["Se", "2a", 0.5705, 0.1329, 0.0106], ["Se", "2a", 0.7513, 0.4649, 0.7461], ["Se", "2a", 0.7892, 0.346, 0.4953], ["Se", "2a", 0.9934, 0.0084, 0.7702]], "relaxed_in": "optB86b-vdW", "starting_structure": "a measured one from the Crystallography Open Database", "before_relaxation": {"space_group": "Pc", "cell": {"a": 7.625, "b": 6.511, "c": 14.702, "beta": 121.24}, "sites": [["Ba", "2a", 0, 0.1465, 0], ["Ga", "2a", 0.0712, 0.3417, 0.3184], ["Ga", "2a", 0.3265, 0.1368, 0.8212], ["Ga", "2a", 0.5567, 0.3341, 0.3055], ["Ga", "2a", 0.5639, 0.4928, 0.0464], ["Se", "2a", 0.2354, 0.3901, 0.5042], ["Se", "2a", 0.2345, 0.4822, 0.7367], ["Se", "2a", 0.4666, 0.008, 0.2231], ["Se", "2a", 0.558, 0.1367, 0.0075], ["Se", "2a", 0.747, 0.4693, 0.7423], ["Se", "2a", 0.7815, 0.3494, 0.4932], ["Se", "2a", 0.9936, 0.0052, 0.7657]]}}, "measured": ["Measured at 93 K: a = 7.625 Å, b = 6.511 Å, c = 14.702 Å and β = 121.24° (Yao et al., Inorganic Chemistry, 2010; COD 4316718). The relaxed volume is 1.8% larger. In the measured cell, the relaxed fractional coordinates put every atom within 0.08 Å of its measured place."], "notes_on_the_results": {"notes": ["Relaxed BaGa₄Se₇: space group Pc, 24 atoms in the primitive cell, 26.47 Å³ per atom, 5.07 g/cm³", "Neighbours: Ba has 12 Se at 3.38 to 4.31 Å [BaSe₁₂ anticuboctahedron; 1 more Se at 5.14 Å]. Ga1, Ga2, Ga3 and Ga4 have 4 Se at 2.39 to 2.52 Å [GaSe₄ tetrahedron, angles 97 to 127°]. Se1, Se3 and Se7 have 2 Ga at 2.39 to 2.42 Å (97 to 101° apart) and 2 Ba (1 at 3.46 to 3.50 and 1 at 4.01 to 4.21 Å). Se2 and Se5 have 3 Ga at 2.45 to 2.52 Å and 1 Ba at 3.80 to 3.82 Å. Se4 has 2 Ga at 2.41 and 2.42 Å (99° apart) and 1 Ba at 3.38 Å. Se6 has 2 Ga at 2.41 and 2.44 Å (100° apart) and 2 Ba at 3.64 Å. The shortest Ga–Ga distance is 3.61 Å.", "Formation energy: −0.871 eV per atom, from bcc Ba (space group Im-3m), α-Ga (space group Cmce) and trigonal Se (space group P3_121).", "Magnetism: no moments survive from a start with parallel spins.", "Band gap (optB86b-vdW): 1.50 eV, direct, at Γ."]}, "run_times": {"this_calculation": ["The learned potential PET-MAD, first guess at the structure, which DFT may not use (24 atoms): 13 s on 4 vCPUs (AMD EPYC).", "VASP, optB86b-vdW single point, 2 runs (24 atoms): 92 s (8 k-points, spin-polarised, light settings) and 2.5 min (36 k-points) on 32 vCPUs (AMD EPYC).", "The learned potential PET-OMat, finite-difference Hessian to precondition DFT's relaxation (24 atoms): 14 s on 4 vCPUs (AMD EPYC).", "VASP, optB86b-vdW relaxation (24 atoms, 8 k-points, 4 steps): 3.1 min on 32 vCPUs (AMD EPYC).", "VASP, optB86b-vdW single point with band energies (24 atoms, 18 k-points, bands at 71 k-points): 9.2 min on 32 vCPUs (AMD EPYC).", "Together these used 8.7 vCPU-hours."]}}